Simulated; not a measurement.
{"formula": "K2MgHfSe4", "space_group": "P2/m", "property": "relaxed structure and formation energy", "method": {"name": "r²SCAN+rVV10", "program": "dft"}, "notes": ["A learned potential took the relaxation's first steps, and DFT finished it. No distortion of lower symmetry was looked for, except any that an order of spins or orbitals brings, so the crystal may be unstable against one.", "The values with spin–orbit coupling rest on a further run, with no atom moved. All the others leave it out.", "The hull is built from a list of measured and predicted phases of these elements, in the same method. Most of those were relaxed by a learned potential and then loosely by DFT, which in a few left the potential's cell as it was.", "In our tests the cohesive energies of 22 transition metals missed by 0.4 eV per atom on average, and a compound carries its elements' errors in proportion.", "A label such as K1 counts that element's sites, in the structure's order.", "The formation energy is relative to bcc K, hcp Mg, hcp Hf and trigonal Se.", "The gap in r²SCAN+rVV10 is typically 20 to 30% too narrow, by our tests.", "With spin–orbit coupling a gap in r²SCAN+rVV10 is usually too narrow, so it needn't be nearer the real one than the gap without."], "values": {"formation_energy_eV_per_atom": -1.552, "energy_above_hull_meV_per_atom": 10, "cohesive_energy_eV_per_atom": 4.2, "band_gap_eV": 1.32, "gap_is_direct": true, "least_direct_gap_eV": 1.32, "density_g_per_cm3": 4.84, "volume_Å3_per_atom": 25.59, "magnetic_order": "none", "formation_energy_with_spin_orbit_eV_per_atom": -1.55, "band_gap_with_spin_orbit_eV": 1.2, "least_direct_gap_with_spin_orbit_eV": 1.2, "dimensions_of_bonding": 3, "is_polar": false, "nearest_neighbours_Å": {"Hf–Se": 2.67, "Mg–Se": 2.74, "K–Se": 3.18}, "neighbours": {"K1": "6 Se (4 at 3.23 and 2 at 3.29 Å) [KSe₆ octahedron, angles 76 to 104°]", "K2": "6 Se (2 at 3.18 and 4 at 3.22 Å)", "Mg": "6 Se (4 at 2.74 and 2 at 2.79 Å) [MgSe₆ octahedron, angles 85 to 95°]", "Hf": "6 Se (2 at 2.67 and 4 at 2.71 Å) [HfSe₆ octahedron, angles 86 to 94°]", "Se1": "1 Hf at 2.67 Å, 2 Mg at 2.74 Å and 3 K (2 at 3.22 and 1 at 3.29 Å)", "Se2": "2 Hf at 2.71 Å, 1 Mg at 2.79 Å and 3 K (1 at 3.18 and 2 at 3.23 Å)"}, "shortest_distances_of_other_pairs_Å": {"K–K": 3.96, "Mg–Mg": 3.96, "Hf–Hf": 3.96, "Mg–Hf": 3.98}, "lowest_mixture_of_other_formulas": [{"formula": "K2HfSe3", "space_group": "C2/m", "share_of_atoms": 0.75, "formation_energy_eV_per_atom": -1.57, "structure_is_from": "OQMD"}, {"formula": "MgSe", "space_group": "Fm-3m", "share_of_atoms": 0.25, "formation_energy_eV_per_atom": -1.473, "structure_is_from": "the Materials Project"}], "energy_above_that_mixture_meV_per_atom": -6}, "structure": {"cell": {"a": 6.902, "b": 3.96, "c": 7.836, "beta": 107.08}, "sites": [["K", "1a", 0, 0, 0], ["K", "1e", 0.5, 0.5, 0], ["Mg", "1f", 0, 0.5, 0.5], ["Hf", "1g", 0.5, 0, 0.5], ["Se", "2m", 0.2397, 0, 0.6936], ["Se", "2n", 0.2752, 0.5, 0.3007]], "relaxed_in": "r²SCAN+rVV10", "before_relaxation": {"source": "a calculated one from the Alexandria database", "space_group": "P2/m", "cell": {"a": 6.998, "b": 4, "c": 7.949, "beta": 107.08}, "sites": [["K", "1a", 0, 0, 0], ["K", "1e", 0.5, 0.5, 0], ["Mg", "1f", 0, 0.5, 0.5], ["Hf", "1g", 0.5, 0, 0.5], ["Se", "2m", 0.2397, 0, 0.6909], ["Se", "2n", 0.2777, 0.5, 0.3026]]}}, "notes_on_the_results": {"notes": ["Through its 6 Se, Mg shares edges with 2 Mg and 4 Hf. Through its 6 Se, Hf shares edges with 4 Mg and 2 Hf. That count leaves out K.", "The crystal lies 10 meV per atom above another structure of this formula, one from our own calculations in space group C2/c. That structure has a formation energy of −1.562 eV per atom and 25.6 Å³ per atom, and is listed with 16 atoms in its primitive cell. On its own mesh of k-points, that structure's gap is 2.0 eV in r²SCAN+rVV10.", "The relaxed crystal is itself among the listed phases, one from Alexandria.", "No moments survive from a start with parallel spins.", "The band gap is direct, at Γ."], "on_the_method": {"known_error": "On compounds with a large volume per atom in our tests, it missed measured formation enthalpies by 0.06 eV per atom and volumes by 1.7% on average. Its competing phases and elements may have used any of our builds. Put on one zero, their energies agreed within 0.13 meV per atom in nine of ten, but about one magnetic run in fifty ended in another state."}}, "run_times": {"relaxation_and_ground_state": ["The learned potential PET-MAD, first guess at the structure, which DFT may not use (8 atoms): 12 s on 4 vCPUs (AMD EPYC).", "r²SCAN+rVV10 single point, 3 runs (8 atoms): from 11 s (32 k-points) to 30 s (200 k-points) on 4 vCPUs (Intel Xeon), summing to 64 s.", "r²SCAN+rVV10 relaxation (8 atoms, 48 k-points, 5 steps): 25 s on 4 vCPUs (Intel Xeon).", "r²SCAN+rVV10 single point with band energies (8 atoms, 50 k-points, bands at 116 k-points): 12 s on 16 vCPUs (Intel Xeon).", "r²SCAN+rVV10 single point with band energies (8 atoms, 50 k-points, bands at 25 k-points): 17 s on 4 vCPUs (Intel Xeon).", "r²SCAN+rVV10+SOC single point with band energies, 2 runs (8 atoms, 32 k-points): 8 s (bands at 13 k-points) and 20 s (with a search for the band edges over many further k-points) on 16 vCPUs (Intel Xeon).", "Together these used 19 vCPU-minutes."]}}